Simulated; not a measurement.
{"material": "amorphous Si₀.₉Mg₀.₁O₁.₁₆N₀.₅ on GaN", "family": "amorphous insulators on GaN and silicon carbide", "design": {"channel": "GaN", "host": "Si", "guest": "Mg", "share": 0.1, "nitrogen": 0.3}, "what": "one periodic stack of amorphous Si₀.₉Mg₀.₁O₁.₁₆N₀.₅ and GaN(0001), with two interfaces", "formula": "Ga120Mg5H18N146O63Si44", "method": "Quenched from the melt with the learned potential PET-MAD, and partly relaxed in r²SCAN with the channel's inner planes held. The barriers use this stack's line-up, HSE06 edges for the channel, and dielectric-dependent PBE0 edges for the vibrating glass. The channel is two mirrored halves, whose backs are capped with hydrogen and face each other across a gap.", "check_against_measurements": {"summary": "Barriers for holes were compared with 18 photoemission values from three groups, mostly of simple oxides on GaN. A change of insulator within one group's values was 0.63 eV off, against 1.03 eV for predicting no change, but among the metal oxides alone it was hardly better than predicting no change. Barriers for electrons failed the same check (1.6 eV off, no better than no change), and oxynitrides, the interface's own dipole and the other properties are unchecked.", "properties": {"barrier for holes": {"bar": "missed, with an error in a change of 0.63 eV, where 0.5 was allowed and predicting no change gives 1.03", "least_change_taken_as_resolved": "0.65 eV"}}, "failed": {"barrier for electrons": "an error in a change of 1.63 eV, against a bar of 0.50 and 1.60 for predicting no change"}}, "known_limit": "Against 12 measured cases on GaN and SiC, ten of this method's conduction edges were within about 0.8 eV, as often high as low. MgO's was about 3 eV too low, and that of an oxide of Al and Ti 1.5 eV too high. So a change in the barrier for electrons between insulators was no better than predicting none.", "caveats": ["By our own rule, a cell is partly crystallised if its cations' strongest Bragg peak is over half a perfect crystal's. Glassy ones have 0.15 to 0.4 of it, and some lie between.", "The hybrid's gaps of these glasses can miss those of real films by about 2 eV either way. Silica's is 9.9 eV against a measured 8.9 (Afanas'ev and Stesmans, 2000), and MgO's barriers on GaN are 2.3 eV for holes and 0.1 for electrons, against a measured 1.2 and 2.8 (Supardan and colleagues, 2019)."], "against_photoemission": "This very pair wasn't compared. In the check's SiO₂ on GaN, the barrier for holes is within 0.1 eV of the median of 2 series of measurements (whose values span 1.2 eV). Nitrogen moves the valence edge, and this design may miss by another amount.", "quench_ps": 13.8, "partly_crystallised": false, "strongest_bragg_peak_of_the_cations": 0.184, "barriers_ev": {"electrons": 3.385, "holes": 0.107}, "r2scan_gap_at_one_k_point_ev": 0.709, "largest_force_left_ev_angstrom": 0.116, "structure_from_learned_potential": {"lattice_angstrom": [[9.567, 5.524, 0.0], [-9.567, 5.524, 0.0], [0.0, 0.0, 46.799]], "sites_fractional": [["Ga", 0.9976, 0.5054, 0.5969], ["Ga", 0.1641, 0.8363, 0.5982], ["Ga", 0.981, 0.9863, 0.6008], ["Ga", 0.159, 0.3345, 0.5974], ["Ga", 0.3322, 0.6681, 0.5973], ["Ga", 0.3248, 0.1653, 0.6001], ["Ga", 0.4926, 0.4927, 0.5994], ["Ga", 0.6553, 0.8251, 0.601], ["Ga", 0.4891, 0.9999, 0.602], ["Ga", 0.6609, 0.3294, 0.599], ["Ga", 0.8292, 0.6619, 0.5955], ["Ga", 0.8269, 0.171, 0.6023], ["N", 0.1677, 0.672, 0.5838], ["N", 0.3278, 0.0031, 0.5852], ["N", 0.1526, 0.1613, 0.5882], ["N", 0.3279, 0.4953, 0.5844], ["N", 0.4973, 0.8374, 0.5864], ["N", 0.4935, 0.3282, 0.5859], ["N", 0.6601, 0.66, 0.585], ["N", 0.8218, 0.0003, 0.5874], ["N", 0.6594, 0.1617, 0.5867], ["N", 0.827, 0.4952, 0.5844], ["N", 0.9947, 0.8315, 0.5844], ["N", 0.9937, 0.334, 0.5855], ["Ga", 0.1675, 0.668, 0.5431], ["Ga", 0.3334, 0.0004, 0.544], ["Ga", 0.1646, 0.1652, 0.5446], ["Ga", 0.333, 0.4994, 0.5433], ["Ga", 0.5005, 0.835, 0.5445], ["Ga", 0.4993, 0.3327, 0.5441], ["Ga", 0.6654, 0.6661, 0.5436], ["Ga", 0.8314, 0.0003, 0.5452], ["Ga", 0.6658, 0.1652, 0.5448], ["Ga", 0.8324, 0.4989, 0.543], ["Ga", 0.0002, 0.8339, 0.5433], ["Ga", 0.9985, 0.3327, 0.5438], ["N", 0.0, 0.5, 0.5304], ["N", 0.1667, 0.8333, 0.5304], ["N", 0.0, 0.0, 0.5304], ["N", 0.1667, 0.3333, 0.5304], ["N", 0.3333, 0.6667, 0.5304], ["N", 0.3333, 0.1667, 0.5304], ["N", 0.5, 0.5, 0.5304], ["N", 0.6667, 0.8333, 0.5304], ["N", 0.5, 0.0, 0.5304], ["N", 0.6667, 0.3333, 0.5304], ["N", 0.8333, 0.6667, 0.5304], ["N", 0.8333, 0.1667, 0.5304], ["Ga", 0.0, 0.5, 0.4885], ["Ga", 0.1667, 0.8333, 0.4885], ["Ga", 0.0, 0.0, 0.4885], ["Ga", 0.1667, 0.3333, 0.4885], ["Ga", 0.3333, 0.6667, 0.4885], ["Ga", 0.3333, 0.1667, 0.4885], ["Ga", 0.5, 0.5, 0.4885], ["Ga", 0.6667, 0.8333, 0.4885], ["Ga", 0.5, 0.0, 0.4885], ["Ga", 0.6667, 0.3333, 0.4885], ["Ga", 0.8333, 0.6667, 0.4885], ["Ga", 0.8333, 0.1667, 0.4885], ["N", 0.1667, 0.6667, 0.4749], ["N", 0.3333, 1.0, 0.4749], ["N", 0.1667, 0.1667, 0.4749], ["N", 0.3333, 0.5, 0.4749], ["N", 0.5, 0.8333, 0.4749], ["N", 0.5, 0.3333, 0.4749], ["N", 0.6667, 0.6667, 0.4749], ["N", 0.8333, 1.0, 0.4749], ["N", 0.6667, 0.1667, 0.4749], ["N", 0.8333, 0.5, 0.4749], ["N", 0.0, 0.8333, 0.4749], ["N", 1.0, 0.3333, 0.4749], ["Ga", 0.1667, 0.6667, 0.433], ["Ga", 0.3333, 1.0, 0.433], ["Ga", 0.1667, 0.1667, 0.433], ["Ga", 0.3333, 0.5, 0.433], ["Ga", 0.5, 0.8333, 0.433], ["Ga", 0.5, 0.3333, 0.433], ["Ga", 0.6667, 0.6667, 0.433], ["Ga", 0.8333, 1.0, 0.433], ["Ga", 0.6667, 0.1667, 0.433], ["Ga", 0.8333, 0.5, 0.433], ["Ga", 0.0, 0.8333, 0.433], ["Ga", 1.0, 0.3333, 0.433], ["N", 0.0, 0.5, 0.4194], ["N", 0.1667, 0.8333, 0.4194], ["N", 0.0, 0.0, 0.4194], ["N", 0.1667, 0.3333, 0.4194], ["N", 0.3333, 0.6667, 0.4194], ["N", 0.3333, 0.1667, 0.4194], ["N", 0.5, 0.5, 0.4194], ["N", 0.6667, 0.8333, 0.4194], ["N", 0.5, 0.0, 0.4194], ["N", 0.6667, 0.3333, 0.4194], ["N", 0.8333, 0.6667, 0.4194], ["N", 0.8333, 0.1667, 0.4194], ["Ga", 0.0, 0.5, 0.3776], ["Ga", 0.1667, 0.8333, 0.3776], ["Ga", 0.0, 0.0, 0.3776], ["Ga", 0.1667, 0.3333, 0.3776], ["Ga", 0.3333, 0.6667, 0.3776], ["Ga", 0.3333, 0.1667, 0.3776], ["Ga", 0.5, 0.5, 0.3776], ["Ga", 0.6667, 0.8333, 0.3776], ["Ga", 0.5, 0.0, 0.3776], ["Ga", 0.6667, 0.3333, 0.3776], ["Ga", 0.8333, 0.6667, 0.3776], ["Ga", 0.8333, 0.1667, 0.3776], ["N", 0.1667, 0.6667, 0.3639], ["N", 0.3333, 1.0, 0.3639], ["N", 0.1667, 0.1667, 0.3639], ["N", 0.3333, 0.5, 0.3639], ["N", 0.5, 0.8333, 0.3639], ["N", 0.5, 0.3333, 0.3639], ["N", 0.6667, 0.6667, 0.3639], ["N", 0.8333, 1.0, 0.3639], ["N", 0.6667, 0.1667, 0.3639], ["N", 0.8333, 0.5, 0.3639], ["N", 0.0, 0.8333, 0.3639], ["N", 1.0, 0.3333, 0.3639], ["H", 0.3333, 1.0, 0.3421], ["H", 0.1667, 0.1667, 0.3421], ["H", 0.3333, 0.5, 0.3421], ["H", 0.5, 0.8333, 0.3421], ["H", 0.6667, 0.6667, 0.3421], ["H", 0.6667, 0.1667, 0.3421], ["H", 0.8333, 0.5, 0.3421], ["H", 0.0, 0.8333, 0.3421], ["H", 1.0, 0.3333, 0.3421], ["Ga", 0.0119, 0.508, 0.9995], ["Ga", 0.1773, 0.8506, 0.0033], ["Ga", 0.998, 0.9937, 0.9988], ["Ga", 0.1699, 0.33, 0.9989], ["Ga", 0.3365, 0.6671, 0.0049], ["Ga", 0.3376, 0.1652, 0.9916], ["Ga", 0.503, 0.4974, 0.0062], ["Ga", 0.6717, 0.8346, 0.0043], ["Ga", 0.4979, 0.9926, 0.9989], ["Ga", 0.6818, 0.3354, 0.9991], ["Ga", 0.8503, 0.6668, 0.0013], ["Ga", 0.8375, 0.1626, 0.9962], ["N", 0.1755, 0.6792, 0.0153], ["N", 0.3497, 0.0145, 0.0149], ["N", 0.1713, 0.1628, 0.01], ["N", 0.3354, 0.4966, 0.0155], ["N", 0.5046, 0.8328, 0.0156], ["N", 0.5068, 0.3311, 0.0111], ["N", 0.6748, 0.6653, 0.0122], ["N", 0.8374, 0.0017, 0.0147], ["N", 0.6695, 0.1606, 0.0108], ["N", 0.8422, 0.4982, 0.0158], ["N", 0.0049, 0.8369, 0.0153], ["N", 0.0026, 0.3312, 0.0118], ["Ga", 0.1663, 0.668, 0.0565], ["Ga", 0.3366, 0.0032, 0.0556], ["Ga", 0.1684, 0.1656, 0.0536], ["Ga", 0.332, 0.4986, 0.0571], ["Ga", 0.5003, 0.8347, 0.0568], ["Ga", 0.5001, 0.3291, 0.0547], ["Ga", 0.669, 0.6671, 0.0563], ["Ga", 0.8355, 0.0024, 0.0558], ["Ga", 0.6674, 0.1651, 0.054], ["Ga", 0.8344, 0.4991, 0.0562], ["Ga", 0.0007, 0.8344, 0.0563], ["Ga", 0.9995, 0.3324, 0.0543], ["N", 0.0, 0.5, 0.0692], ["N", 0.1667, 0.8333, 0.0692], ["N", 0.0, 0.0, 0.0692], ["N", 0.1667, 0.3333, 0.0692], ["N", 0.3333, 0.6667, 0.0692], ["N", 0.3333, 0.1667, 0.0692], ["N", 0.5, 0.5, 0.0692], ["N", 0.6667, 0.8333, 0.0692], ["N", 0.5, 0.0, 0.0692], ["N", 0.6667, 0.3333, 0.0692], ["N", 0.8333, 0.6667, 0.0692], ["N", 0.8333, 0.1667, 0.0692], ["Ga", 0.0, 0.5, 0.111], ["Ga", 0.1667, 0.8333, 0.111], ["Ga", 0.0, 0.0, 0.111], ["Ga", 0.1667, 0.3333, 0.111], ["Ga", 0.3333, 0.6667, 0.111], ["Ga", 0.3333, 0.1667, 0.111], ["Ga", 0.5, 0.5, 0.111], ["Ga", 0.6667, 0.8333, 0.111], ["Ga", 0.5, 0.0, 0.111], ["Ga", 0.6667, 0.3333, 0.111], ["Ga", 0.8333, 0.6667, 0.111], ["Ga", 0.8333, 0.1667, 0.111], ["N", 0.1667, 0.6667, 0.1247], ["N", 0.3333, 1.0, 0.1247], ["N", 0.1667, 0.1667, 0.1247], ["N", 0.3333, 0.5, 0.1247], ["N", 0.5, 0.8333, 0.1247], ["N", 0.5, 0.3333, 0.1247], ["N", 0.6667, 0.6667, 0.1247], ["N", 0.8333, 1.0, 0.1247], ["N", 0.6667, 0.1667, 0.1247], ["N", 0.8333, 0.5, 0.1247], ["N", 0.0, 0.8333, 0.1247], ["N", 1.0, 0.3333, 0.1247], ["Ga", 0.1667, 0.6667, 0.1665], ["Ga", 0.3333, 1.0, 0.1665], ["Ga", 0.1667, 0.1667, 0.1665], ["Ga", 0.3333, 0.5, 0.1665], ["Ga", 0.5, 0.8333, 0.1665], ["Ga", 0.5, 0.3333, 0.1665], ["Ga", 0.6667, 0.6667, 0.1665], ["Ga", 0.8333, 1.0, 0.1665], ["Ga", 0.6667, 0.1667, 0.1665], ["Ga", 0.8333, 0.5, 0.1665], ["Ga", 0.0, 0.8333, 0.1665], ["Ga", 1.0, 0.3333, 0.1665], ["N", 0.0, 0.5, 0.1802], ["N", 0.1667, 0.8333, 0.1802], ["N", 0.0, 0.0, 0.1802], ["N", 0.1667, 0.3333, 0.1802], ["N", 0.3333, 0.6667, 0.1802], ["N", 0.3333, 0.1667, 0.1802], ["N", 0.5, 0.5, 0.1802], ["N", 0.6667, 0.8333, 0.1802], ["N", 0.5, 0.0, 0.1802], ["N", 0.6667, 0.3333, 0.1802], ["N", 0.8333, 0.6667, 0.1802], ["N", 0.8333, 0.1667, 0.1802], ["Ga", 0.0, 0.5, 0.222], ["Ga", 0.1667, 0.8333, 0.222], ["Ga", 0.0, 0.0, 0.222], ["Ga", 0.1667, 0.3333, 0.222], ["Ga", 0.3333, 0.6667, 0.222], ["Ga", 0.3333, 0.1667, 0.222], ["Ga", 0.5, 0.5, 0.222], ["Ga", 0.6667, 0.8333, 0.222], ["Ga", 0.5, 0.0, 0.222], ["Ga", 0.6667, 0.3333, 0.222], ["Ga", 0.8333, 0.6667, 0.222], ["Ga", 0.8333, 0.1667, 0.222], ["N", 0.1667, 0.6667, 0.2357], ["N", 0.3333, 1.0, 0.2357], ["N", 0.1667, 0.1667, 0.2357], ["N", 0.3333, 0.5, 0.2357], ["N", 0.5, 0.8333, 0.2357], ["N", 0.5, 0.3333, 0.2357], ["N", 0.6667, 0.6667, 0.2357], ["N", 0.8333, 1.0, 0.2357], ["N", 0.6667, 0.1667, 0.2357], ["N", 0.8333, 0.5, 0.2357], ["N", 0.0, 0.8333, 0.2357], ["N", 1.0, 0.3333, 0.2357], ["H", 0.3333, 1.0, 0.2575], ["H", 0.1667, 0.1667, 0.2575], ["H", 0.3333, 0.5, 0.2575], ["H", 0.5, 0.8333, 0.2575], ["H", 0.6667, 0.6667, 0.2575], ["H", 0.6667, 0.1667, 0.2575], ["H", 0.8333, 0.5, 0.2575], ["H", 0.0, 0.8333, 0.2575], ["H", 1.0, 0.3333, 0.2575], ["O", 0.5688, 0.5441, 0.8102], ["N", 0.4399, 0.0047, 0.6409], ["N", 0.6446, 0.1475, 0.6845], ["O", 0.7094, 0.9639, 0.7679], ["Si", 0.6576, 0.5013, 0.8998], ["O", 0.1682, 0.5591, 0.6815], ["Si", 0.7466, 0.2821, 0.6603], ["Si", 0.4972, 0.0066, 0.6741], ["N", 0.3238, 0.0149, 0.8537], ["Si", 0.3628, 0.313, 0.6571], ["Si", 0.4928, 0.8016, 0.9487], ["O", 0.0136, 0.5173, 0.726], ["Si", 0.7178, 0.1298, 0.8324], ["O", 0.6687, 0.3296, 0.6379], ["N", 0.3497, 0.8173, 0.8802], ["N", 0.3319, 0.636, 0.6368], ["N", 0.4533, 0.455, 0.7417], ["N", 0.7976, 0.3986, 0.69], ["O", 0.3871, 0.6472, 0.9653], ["N", 0.1466, 0.8527, 0.6395], ["O", 0.2178, 0.3706, 0.9605], ["O", 0.7597, 0.3645, 0.9628], ["N", 0.1069, 0.5461, 0.9643], ["O", 0.1195, 0.9115, 0.8097], ["Mg", 0.9321, 0.4568, 0.8725], ["O", 0.363, 0.5729, 0.8717], ["O", 0.8358, 0.1128, 0.9574], ["Si", 0.3984, 0.2249, 0.9188], ["O", 0.8382, 0.618, 0.7239], ["Si", 0.9831, 0.2424, 0.6625], ["Si", 0.3721, 0.462, 0.713], ["Si", 0.3534, 0.682, 0.8937], ["O", 0.2744, 0.2231, 0.8981], ["Si", 0.6942, 0.8896, 0.7383], ["O", 0.1353, 0.8386, 0.7394], ["O", 0.1732, 0.7897, 0.9287], ["N", 0.3033, 0.1574, 0.6424], ["O", 0.5999, 0.3387, 0.8297], ["O", 0.0588, 0.8097, 0.8631], ["N", 0.8298, 0.4131, 0.7899], ["N", 0.0323, 0.5561, 0.6359], ["O", 0.6494, 0.8503, 0.9633], ["Si", 0.8276, 0.5124, 0.9466], ["Si", 0.0993, 0.4577, 0.7085], ["O", 0.5315, 0.8, 0.7328], ["O", 0.9019, 0.9196, 0.6367], ["Si", 0.6451, 0.78, 0.8967], ["O", 0.5023, 0.867, 0.6807], ["O", 0.3465, 0.0471, 0.9184], ["O", 0.8945, 0.6893, 0.778], ["O", 0.3746, 0.3171, 0.8441], ["Mg", 0.518, 0.2004, 0.8616], ["O", 0.7538, 0.8317, 0.8042], ["Si", 0.6895, 0.2623, 0.7124], ["O", 0.126, 0.3606, 0.643], ["N", 0.8055, 0.0387, 0.8286], ["O", 0.7799, 0.9016, 0.915], ["N", 0.5026, 0.7571, 0.9152], ["Si", 0.0146, 0.692, 0.6491], ["Si", 0.4657, 0.6199, 0.6527], ["N", 0.4403, 0.6071, 0.6899], ["N", 0.626, 0.7451, 0.6391], ["O", 0.9197, 0.6474, 0.9666], ["N", 0.7902, 0.2902, 0.8485], ["Si", 0.3537, 0.3114, 0.7607], ["Si", 0.0464, 0.1846, 0.7646], ["Si", 0.104, 0.6181, 0.9327], ["Si", 0.1619, 0.9617, 0.8409], ["Mg", 0.6978, 0.6577, 0.781], ["O", 0.0445, 0.1644, 0.7302], ["O", 0.9999, 0.1127, 0.6743], ["O", 0.155, 0.3238, 0.8613], ["Mg", 0.0551, 0.8817, 0.772], ["O", 0.0028, 0.6796, 0.6833], ["N", 0.3366, 0.0019, 0.6913], ["N", 0.5458, 0.3259, 0.8984], ["O", 0.9779, 0.0199, 0.7777], ["N", 0.4344, 0.9128, 0.9592], ["Si", 0.8929, 0.6902, 0.8555], ["O", 0.9432, 0.5282, 0.9205], ["O", 0.1029, 0.6372, 0.7948], ["O", 0.2156, 0.9621, 0.9689], ["N", 0.8454, 0.2205, 0.6428], ["O", 0.8543, 0.6698, 0.6375], ["N", 0.2206, 0.5766, 0.9175], ["Si", 0.768, 0.395, 0.8248], ["Si", 0.9381, 0.5911, 0.7948], ["Si", 0.2354, 0.2357, 0.8647], ["O", 0.2686, 0.5342, 0.8178], ["O", 0.6407, 0.8349, 0.8645], ["O", 0.5462, 0.2643, 0.7194], ["Si", 0.437, 0.7468, 0.7046], ["O", 0.7649, 0.7354, 0.6836], ["O", 0.2956, 0.7419, 0.7165], ["Si", 0.2319, 0.5145, 0.9506], ["O", 0.1264, 0.0803, 0.8529], ["O", 0.3313, 0.3274, 0.6897], ["N", 0.9203, 0.2044, 0.7798], ["O", 0.7885, 0.9917, 0.7126], ["Si", 0.3945, 0.9074, 0.8497], ["O", 0.9864, 0.3132, 0.693], ["O", 0.2993, 0.1651, 0.7407], ["O", 0.6226, 0.6244, 0.8929], ["O", 0.835, 0.7966, 0.8525], ["O", 0.6795, 0.1532, 0.7991], ["O", 0.974, 0.9133, 0.7116], ["N", 0.8758, 0.5751, 0.8298], ["Si", 0.4867, 0.3842, 0.8173], ["Si", 0.1672, 0.5363, 0.6482], ["Si", 0.288, 0.9985, 0.6532], ["N", 0.1175, 0.5573, 0.853], ["Si", 0.3029, 0.9334, 0.9449], ["O", 0.3974, 0.2445, 0.9534], ["Si", 0.9137, 0.5512, 0.7054], ["O", 0.2214, 0.4471, 0.724], ["O", 0.4112, 0.0005, 0.74], ["O", 0.4248, 0.2882, 0.789], ["Si", 0.8334, 0.0157, 0.7924], ["Si", 0.2728, 0.87, 0.7244], ["O", 0.7511, 0.2436, 0.7422], ["N", 0.4493, 0.4624, 0.6399], ["Si", 0.8365, 0.757, 0.7146], ["O", 0.2043, 0.2866, 0.7736], ["Mg", 0.2225, 0.8884, 0.8898], ["Si", 0.801, 0.2573, 0.7759], ["Si", 0.2239, 0.4859, 0.8515], ["Si", 0.3988, 0.1246, 0.7234], ["Si", 0.8127, 0.9622, 0.9478], ["Si", 0.9552, 0.0497, 0.7066], ["O", 0.7103, 0.5386, 0.9328], ["O", 0.5629, 0.0344, 0.8477], ["O", 0.9231, 0.9294, 0.9628], ["O", 0.8077, 0.5647, 0.8801], ["Si", 0.201, 0.6394, 0.8211], ["O", 0.3341, 0.8007, 0.8225], ["Si", 0.7516, 0.8682, 0.8384], ["Si", 0.7851, 0.7748, 0.65], ["O", 0.7448, 0.7712, 0.7411]]}, "structure_after_r2scan": {"lattice_angstrom": [[9.567, 5.524, 0.0], [-9.567, 5.524, 0.0], [0.0, 0.0, 46.799]], "sites_fractional": [["Ga", 0.9979, 0.5054, 0.5971], ["Ga", 0.1645, 0.8366, 0.5984], ["Ga", 0.9815, 0.986, 0.6008], ["Ga", 0.1589, 0.3344, 0.5981], ["Ga", 0.3323, 0.6676, 0.5976], ["Ga", 0.3256, 0.1651, 0.6003], ["Ga", 0.4927, 0.4924, 0.5995], ["Ga", 0.6558, 0.8249, 0.6012], ["Ga", 0.4894, 0.9996, 0.6022], ["Ga", 0.6612, 0.3292, 0.5993], ["Ga", 0.829, 0.6618, 0.5959], ["Ga", 0.8269, 0.171, 0.6024], ["N", 0.1683, 0.6724, 0.5839], ["N", 0.3282, 0.003, 0.5852], ["N", 0.1532, 0.1613, 0.5883], ["N", 0.3279, 0.4948, 0.5844], ["N", 0.4977, 0.837, 0.5864], ["N", 0.4938, 0.328, 0.5859], ["N", 0.6605, 0.6599, 0.5851], ["N", 0.8221, 0.9998, 0.5874], ["N", 0.6596, 0.1618, 0.5867], ["N", 0.827, 0.4954, 0.5846], ["N", 0.9946, 0.8308, 0.5844], ["N", 0.9943, 0.3342, 0.5856], ["Ga", 0.1676, 0.6681, 0.5433], ["Ga", 0.3334, 0.0005, 0.5441], ["Ga", 0.1646, 0.1654, 0.5449], ["Ga", 0.3329, 0.4993, 0.5435], ["Ga", 0.5006, 0.8351, 0.5447], ["Ga", 0.4993, 0.3327, 0.5443], ["Ga", 0.6655, 0.666, 0.5438], ["Ga", 0.8312, 0.0003, 0.5453], ["Ga", 0.6657, 0.1651, 0.545], ["Ga", 0.8322, 0.499, 0.5433], ["Ga", 0.0001, 0.8338, 0.5434], ["Ga", 0.9987, 0.3327, 0.544], ["N", 0.0, 0.5, 0.5304], ["N", 0.1667, 0.8333, 0.5304], ["N", 0.0, 0.0, 0.5304], ["N", 0.1667, 0.3333, 0.5304], ["N", 0.3333, 0.6667, 0.5304], ["N", 0.3333, 0.1667, 0.5304], ["N", 0.5, 0.5, 0.5304], ["N", 0.6667, 0.8333, 0.5304], ["N", 0.5, 0.0, 0.5304], ["N", 0.6667, 0.3333, 0.5304], ["N", 0.8333, 0.6667, 0.5304], ["N", 0.8333, 0.1667, 0.5304], ["Ga", 0.0, 0.5, 0.4885], ["Ga", 0.1667, 0.8333, 0.4885], ["Ga", 0.0, 0.0, 0.4885], ["Ga", 0.1667, 0.3333, 0.4885], ["Ga", 0.3333, 0.6667, 0.4885], ["Ga", 0.3333, 0.1667, 0.4885], ["Ga", 0.5, 0.5, 0.4885], ["Ga", 0.6667, 0.8333, 0.4885], ["Ga", 0.5, 0.0, 0.4885], ["Ga", 0.6667, 0.3333, 0.4885], ["Ga", 0.8333, 0.6667, 0.4885], ["Ga", 0.8333, 0.1667, 0.4885], ["N", 0.1667, 0.6667, 0.4749], ["N", 0.3333, 1.0, 0.4749], ["N", 0.1667, 0.1667, 0.4749], ["N", 0.3333, 0.5, 0.4749], ["N", 0.5, 0.8333, 0.4749], ["N", 0.5, 0.3333, 0.4749], ["N", 0.6667, 0.6667, 0.4749], ["N", 0.8333, 1.0, 0.4749], ["N", 0.6667, 0.1667, 0.4749], ["N", 0.8333, 0.5, 0.4749], ["N", 0.0, 0.8333, 0.4749], ["N", 1.0, 0.3333, 0.4749], ["Ga", 0.1667, 0.6667, 0.433], ["Ga", 0.3333, 1.0, 0.433], ["Ga", 0.1667, 0.1667, 0.433], ["Ga", 0.3333, 0.5, 0.433], ["Ga", 0.5, 0.8333, 0.433], ["Ga", 0.5, 0.3333, 0.433], ["Ga", 0.6667, 0.6667, 0.433], ["Ga", 0.8333, 1.0, 0.433], ["Ga", 0.6667, 0.1667, 0.433], ["Ga", 0.8333, 0.5, 0.433], ["Ga", 0.0, 0.8333, 0.433], ["Ga", 1.0, 0.3333, 0.433], ["N", 0.0, 0.5, 0.4194], ["N", 0.1667, 0.8333, 0.4194], ["N", 0.0, 0.0, 0.4194], ["N", 0.1667, 0.3333, 0.4194], ["N", 0.3333, 0.6667, 0.4194], ["N", 0.3333, 0.1667, 0.4194], ["N", 0.5, 0.5, 0.4194], ["N", 0.6667, 0.8333, 0.4194], ["N", 0.5, 0.0, 0.4194], ["N", 0.6667, 0.3333, 0.4194], ["N", 0.8333, 0.6667, 0.4194], ["N", 0.8333, 0.1667, 0.4194], ["Ga", 0.0, 0.5, 0.3776], ["Ga", 0.1667, 0.8333, 0.3776], ["Ga", 0.0, 0.0, 0.3776], ["Ga", 0.1667, 0.3333, 0.3776], ["Ga", 0.3333, 0.6667, 0.3776], ["Ga", 0.3333, 0.1667, 0.3776], ["Ga", 0.5, 0.5, 0.3776], ["Ga", 0.6667, 0.8333, 0.3776], ["Ga", 0.5, 0.0, 0.3776], ["Ga", 0.6667, 0.3333, 0.3776], ["Ga", 0.8333, 0.6667, 0.3776], ["Ga", 0.8333, 0.1667, 0.3776], ["N", 0.1667, 0.6667, 0.3639], ["N", 0.3333, 1.0, 0.3639], ["N", 0.1667, 0.1667, 0.3639], ["N", 0.3333, 0.5, 0.3639], ["N", 0.5, 0.8333, 0.3639], ["N", 0.5, 0.3333, 0.3639], ["N", 0.6667, 0.6667, 0.3639], ["N", 0.8333, 1.0, 0.3639], ["N", 0.6667, 0.1667, 0.3639], ["N", 0.8333, 0.5, 0.3639], ["N", 0.0, 0.8333, 0.3639], ["N", 1.0, 0.3333, 0.3639], ["H", 0.3333, 1.0, 0.3421], ["H", 0.1667, 0.1667, 0.3421], ["H", 0.3333, 0.5, 0.3421], ["H", 0.5, 0.8333, 0.3421], ["H", 0.6667, 0.6667, 0.3421], ["H", 0.6667, 0.1667, 0.3421], ["H", 0.8333, 0.5, 0.3421], ["H", 0.0, 0.8333, 0.3421], ["H", 1.0, 0.3333, 0.3421], ["Ga", 0.0106, 0.5074, 0.9992], ["Ga", 0.1768, 0.8504, 0.003], ["Ga", 0.9974, 0.9938, 0.9988], ["Ga", 0.1698, 0.3308, 0.9989], ["Ga", 0.3358, 0.6675, 0.0045], ["Ga", 0.3364, 0.1648, 0.9915], ["Ga", 0.5018, 0.4973, 0.0051], ["Ga", 0.6712, 0.8349, 0.004], ["Ga", 0.497, 0.9924, 0.9988], ["Ga", 0.6813, 0.3363, 0.9988], ["Ga", 0.8497, 0.6675, 0.0012], ["Ga", 0.837, 0.1628, 0.9963], ["N", 0.1751, 0.6797, 0.0152], ["N", 0.349, 0.0143, 0.015], ["N", 0.1708, 0.1633, 0.0101], ["N", 0.3352, 0.4974, 0.0154], ["N", 0.5041, 0.8326, 0.0156], ["N", 0.5065, 0.3317, 0.0112], ["N", 0.6741, 0.6654, 0.0123], ["N", 0.8368, 0.0016, 0.0148], ["N", 0.6693, 0.1614, 0.0109], ["N", 0.842, 0.4988, 0.0158], ["N", 0.0049, 0.8373, 0.0153], ["N", 0.0022, 0.331, 0.012], ["Ga", 0.1662, 0.6683, 0.0562], ["Ga", 0.3365, 0.0032, 0.0555], ["Ga", 0.1682, 0.1655, 0.0535], ["Ga", 0.332, 0.4987, 0.0568], ["Ga", 0.5002, 0.8347, 0.0566], ["Ga", 0.5002, 0.3295, 0.0544], ["Ga", 0.6688, 0.667, 0.056], ["Ga", 0.8354, 0.0024, 0.0557], ["Ga", 0.6673, 0.1653, 0.0538], ["Ga", 0.8345, 0.4992, 0.0561], ["Ga", 0.0007, 0.8345, 0.0561], ["Ga", 0.9993, 0.3323, 0.0542], ["N", 0.0, 0.5, 0.0692], ["N", 0.1667, 0.8333, 0.0692], ["N", 0.0, 0.0, 0.0692], ["N", 0.1667, 0.3333, 0.0692], ["N", 0.3333, 0.6667, 0.0692], ["N", 0.3333, 0.1667, 0.0692], ["N", 0.5, 0.5, 0.0692], ["N", 0.6667, 0.8333, 0.0692], ["N", 0.5, 0.0, 0.0692], ["N", 0.6667, 0.3333, 0.0692], ["N", 0.8333, 0.6667, 0.0692], ["N", 0.8333, 0.1667, 0.0692], ["Ga", 0.0, 0.5, 0.111], ["Ga", 0.1667, 0.8333, 0.111], ["Ga", 0.0, 0.0, 0.111], ["Ga", 0.1667, 0.3333, 0.111], ["Ga", 0.3333, 0.6667, 0.111], ["Ga", 0.3333, 0.1667, 0.111], ["Ga", 0.5, 0.5, 0.111], ["Ga", 0.6667, 0.8333, 0.111], ["Ga", 0.5, 0.0, 0.111], ["Ga", 0.6667, 0.3333, 0.111], ["Ga", 0.8333, 0.6667, 0.111], ["Ga", 0.8333, 0.1667, 0.111], ["N", 0.1667, 0.6667, 0.1247], ["N", 0.3333, 1.0, 0.1247], ["N", 0.1667, 0.1667, 0.1247], ["N", 0.3333, 0.5, 0.1247], ["N", 0.5, 0.8333, 0.1247], ["N", 0.5, 0.3333, 0.1247], ["N", 0.6667, 0.6667, 0.1247], ["N", 0.8333, 1.0, 0.1247], ["N", 0.6667, 0.1667, 0.1247], ["N", 0.8333, 0.5, 0.1247], ["N", 0.0, 0.8333, 0.1247], ["N", 1.0, 0.3333, 0.1247], ["Ga", 0.1667, 0.6667, 0.1665], ["Ga", 0.3333, 1.0, 0.1665], ["Ga", 0.1667, 0.1667, 0.1665], ["Ga", 0.3333, 0.5, 0.1665], ["Ga", 0.5, 0.8333, 0.1665], ["Ga", 0.5, 0.3333, 0.1665], ["Ga", 0.6667, 0.6667, 0.1665], ["Ga", 0.8333, 1.0, 0.1665], ["Ga", 0.6667, 0.1667, 0.1665], ["Ga", 0.8333, 0.5, 0.1665], ["Ga", 0.0, 0.8333, 0.1665], ["Ga", 1.0, 0.3333, 0.1665], ["N", 0.0, 0.5, 0.1802], ["N", 0.1667, 0.8333, 0.1802], ["N", 0.0, 0.0, 0.1802], ["N", 0.1667, 0.3333, 0.1802], ["N", 0.3333, 0.6667, 0.1802], ["N", 0.3333, 0.1667, 0.1802], ["N", 0.5, 0.5, 0.1802], ["N", 0.6667, 0.8333, 0.1802], ["N", 0.5, 0.0, 0.1802], ["N", 0.6667, 0.3333, 0.1802], ["N", 0.8333, 0.6667, 0.1802], ["N", 0.8333, 0.1667, 0.1802], ["Ga", 0.0, 0.5, 0.222], ["Ga", 0.1667, 0.8333, 0.222], ["Ga", 0.0, 0.0, 0.222], ["Ga", 0.1667, 0.3333, 0.222], ["Ga", 0.3333, 0.6667, 0.222], ["Ga", 0.3333, 0.1667, 0.222], ["Ga", 0.5, 0.5, 0.222], ["Ga", 0.6667, 0.8333, 0.222], ["Ga", 0.5, 0.0, 0.222], ["Ga", 0.6667, 0.3333, 0.222], ["Ga", 0.8333, 0.6667, 0.222], ["Ga", 0.8333, 0.1667, 0.222], ["N", 0.1667, 0.6667, 0.2357], ["N", 0.3333, 1.0, 0.2357], ["N", 0.1667, 0.1667, 0.2357], ["N", 0.3333, 0.5, 0.2357], ["N", 0.5, 0.8333, 0.2357], ["N", 0.5, 0.3333, 0.2357], ["N", 0.6667, 0.6667, 0.2357], ["N", 0.8333, 1.0, 0.2357], ["N", 0.6667, 0.1667, 0.2357], ["N", 0.8333, 0.5, 0.2357], ["N", 0.0, 0.8333, 0.2357], ["N", 1.0, 0.3333, 0.2357], ["H", 0.3333, 1.0, 0.2575], ["H", 0.1667, 0.1667, 0.2575], ["H", 0.3333, 0.5, 0.2575], ["H", 0.5, 0.8333, 0.2575], ["H", 0.6667, 0.6667, 0.2575], ["H", 0.6667, 0.1667, 0.2575], ["H", 0.8333, 0.5, 0.2575], ["H", 0.0, 0.8333, 0.2575], ["H", 1.0, 0.3333, 0.2575], ["O", 0.5653, 0.544, 0.8105], ["N", 0.44, 0.0034, 0.641], ["N", 0.6441, 0.1483, 0.6847], ["O", 0.7078, 0.9631, 0.7685], ["Si", 0.6569, 0.5019, 0.9001], ["O", 0.1685, 0.5583, 0.6815], ["Si", 0.746, 0.2825, 0.6607], ["Si", 0.4976, 0.0065, 0.6744], ["N", 0.3223, 0.0156, 0.8541], ["Si", 0.3642, 0.3131, 0.6573], ["Si", 0.4928, 0.8028, 0.9485], ["O", 0.0138, 0.518, 0.726], ["Si", 0.7173, 0.1316, 0.8326], ["O", 0.668, 0.3289, 0.638], ["N", 0.3521, 0.821, 0.8807], ["N", 0.3325, 0.6358, 0.6369], ["N", 0.4524, 0.4535, 0.7418], ["N", 0.7966, 0.3991, 0.6901], ["O", 0.388, 0.6484, 0.9654], ["N", 0.1473, 0.853, 0.6395], ["O", 0.218, 0.3716, 0.9607], ["O", 0.7621, 0.3679, 0.963], ["N", 0.1072, 0.5461, 0.9644], ["O", 0.1165, 0.9112, 0.8105], ["Mg", 0.9329, 0.4589, 0.8712], ["O", 0.364, 0.5735, 0.8719], ["O", 0.8349, 0.1137, 0.9577], ["Si", 0.398, 0.2265, 0.9189], ["O", 0.8375, 0.6181, 0.724], ["Si", 0.9814, 0.2411, 0.6627], ["Si", 0.3722, 0.4613, 0.7132], ["Si", 0.3538, 0.6838, 0.8933], ["O", 0.2733, 0.2249, 0.8988], ["Si", 0.6927, 0.8883, 0.739], ["O", 0.1325, 0.836, 0.7391], ["O", 0.1742, 0.7905, 0.929], ["N", 0.3057, 0.1577, 0.6422], ["O", 0.5992, 0.3413, 0.8299], ["O", 0.0575, 0.8109, 0.864], ["N", 0.8301, 0.4151, 0.7902], ["N", 0.0331, 0.5568, 0.6359], ["O", 0.6495, 0.8517, 0.9634], ["Si", 0.8285, 0.5157, 0.9464], ["Si", 0.0993, 0.4581, 0.7086], ["O", 0.5304, 0.799, 0.733], ["O", 0.9039, 0.9202, 0.6367], ["Si", 0.6449, 0.7811, 0.8966], ["O", 0.5032, 0.8673, 0.6809], ["O", 0.3458, 0.0491, 0.919], ["O", 0.8951, 0.6907, 0.7783], ["O", 0.3734, 0.3157, 0.8445], ["Mg", 0.5169, 0.2013, 0.8614], ["O", 0.7555, 0.8327, 0.8048], ["Si", 0.6888, 0.263, 0.7127], ["O", 0.1243, 0.3592, 0.6426], ["N", 0.8042, 0.0399, 0.8289], ["O", 0.7803, 0.9038, 0.915], ["N", 0.5028, 0.7575, 0.9153], ["Si", 0.0158, 0.6925, 0.6494], ["Si", 0.4664, 0.62, 0.653], ["N", 0.4403, 0.6068, 0.69], ["N", 0.6273, 0.7456, 0.6392], ["O", 0.9195, 0.6498, 0.9668], ["N", 0.7882, 0.2914, 0.8487], ["Si", 0.3526, 0.3106, 0.7608], ["Si", 0.0456, 0.1853, 0.765], ["Si", 0.105, 0.619, 0.9327], ["Si", 0.16, 0.9629, 0.8415], ["Mg", 0.6991, 0.6592, 0.7821], ["O", 0.0437, 0.1659, 0.7304], ["O", 0.9974, 0.1118, 0.6748], ["O", 0.1555, 0.3257, 0.8619], ["Mg", 0.0554, 0.8826, 0.7724], ["O", 0.0041, 0.6801, 0.6834], ["N", 0.3373, 0.0017, 0.6913], ["N", 0.5458, 0.3264, 0.8989], ["O", 0.9773, 0.0206, 0.7779], ["N", 0.4341, 0.9135, 0.9596], ["Si", 0.8922, 0.6915, 0.8561], ["O", 0.9438, 0.5319, 0.9209], ["O", 0.1032, 0.6386, 0.7953], ["O", 0.2149, 0.9617, 0.9691], ["N", 0.8441, 0.2196, 0.6428], ["O", 0.8558, 0.6705, 0.6377], ["N", 0.222, 0.5787, 0.9176], ["Si", 0.7665, 0.3958, 0.8249], ["Si", 0.9384, 0.5926, 0.7953], ["Si", 0.2348, 0.2365, 0.865], ["O", 0.269, 0.5349, 0.8179], ["O", 0.6391, 0.835, 0.8646], ["O", 0.5445, 0.263, 0.7196], ["Si", 0.4373, 0.7467, 0.7048], ["O", 0.766, 0.7363, 0.6838], ["O", 0.2955, 0.7419, 0.7164], ["Si", 0.2322, 0.5153, 0.9504], ["O", 0.1242, 0.0809, 0.8537], ["O", 0.3303, 0.3272, 0.6895], ["N", 0.9189, 0.2044, 0.78], ["O", 0.7863, 0.9907, 0.7131], ["Si", 0.3949, 0.9098, 0.85], ["O", 0.9863, 0.3144, 0.6928], ["O", 0.2973, 0.1631, 0.7409], ["O", 0.6218, 0.6252, 0.8936], ["O", 0.8337, 0.7976, 0.8534], ["O", 0.6795, 0.1554, 0.7994], ["O", 0.9728, 0.914, 0.712], ["N", 0.875, 0.5764, 0.8304], ["Si", 0.4845, 0.3837, 0.8173], ["Si", 0.1676, 0.5361, 0.6482], ["Si", 0.2889, 0.9983, 0.6535], ["N", 0.1209, 0.5606, 0.8534], ["Si", 0.303, 0.9346, 0.9449], ["O", 0.396, 0.2456, 0.9539], ["Si", 0.9134, 0.5518, 0.7056], ["O", 0.2213, 0.4471, 0.7239], ["O", 0.4089, 0.9989, 0.7403], ["O", 0.4234, 0.2867, 0.7891], ["Si", 0.8329, 0.0163, 0.7927], ["Si", 0.2714, 0.8684, 0.7247], ["O", 0.7508, 0.2453, 0.7425], ["N", 0.4499, 0.4624, 0.6398], ["Si", 0.8361, 0.7575, 0.7151], ["O", 0.2038, 0.2867, 0.7738], ["Mg", 0.2228, 0.8897, 0.8899], ["Si", 0.8011, 0.2592, 0.7762], ["Si", 0.2244, 0.4873, 0.8516], ["Si", 0.3977, 0.1237, 0.7239], ["Si", 0.8122, 0.9635, 0.9476], ["Si", 0.9531, 0.0499, 0.7073], ["O", 0.7087, 0.5394, 0.9334], ["O", 0.5624, 0.0371, 0.8479], ["O", 0.923, 0.9317, 0.9629], ["O", 0.8063, 0.5653, 0.8808], ["Si", 0.2021, 0.6408, 0.8214], ["O", 0.3346, 0.8024, 0.823], ["Si", 0.752, 0.8702, 0.8387], ["Si", 0.7867, 0.776, 0.6504], ["O", 0.7437, 0.7702, 0.7415]]}, "definitions": "The barrier for holes is the channel's valence edge less the insulator's, and that for electrons is the insulator's conduction edge less the channel's. By our own rule, the glass's valence edge passes over one filled level for every 20 anions, which in oxides usually puts it 0.2 to 0.7 eV under the highest, and with nitrogen can put it further. Its conduction edge passes over up to as many empty levels that are spread over fewer than ten atoms.", "run_times": ["r²SCAN and HSE06 on the channel's crystal (4 atoms): 11 s on 16 vCPUs (Intel Xeon).", "melt, quench and vibrations of the glass with PET-MAD, 6 runs (127 atoms): 2,541 to 2,855 s each on 4 vCPUs (AMD EPYC).", "r²SCAN relaxation of the glass in the DFT code, 6 runs (127 atoms): 111 to 355 s each on 16 vCPUs (AMD EPYC, Intel Xeon).", "levels of the glass in the DFT code, once with HSE06 and twice with dielectric-dependent PBE0, 6 runs (127 atoms): 191 to 591 s each on 16 vCPUs (AMD EPYC, Intel Xeon).", "melt and quench of the insulator on the channel with PET-MAD, 10 runs (306 atoms): 880 to 1,679 s each on 16 vCPUs (AMD EPYC, Intel Xeon).", "r²SCAN relaxation of the stack in the DFT code, 10 runs (396 atoms): 346 to 1,397 s each on 16 vCPUs (AMD EPYC, Intel Xeon)."]}